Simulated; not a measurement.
{"formula": "TaBrCl4", "space_group": "P-1", "property": "electric field gradients and quadrupole couplings", "method": {"name": "r²SCAN+rVV10", "program": "dft", "known_error": "In our tests on 74 crystals, 83 quadrupole couplings of various elements lay typically 10% from the measured ones, and within 25% four times in five, though small ones can be far off."}, "notes": ["The gradients are for atoms at rest. Vzz is the tensor's principal value of largest size. A coupling is the size of eQVzz/h, for the isotope's tabulated quadrupole moment Q (Stone, IAEA, INDC(NDS)-0833, 2021). A site's number counts its element's sites in the structure's order.", "Spin–orbit coupling is left out, which can move the gradients at and beside Ta. In our tests it moved some heavy elements' by next to nothing, and Bi's in Bi₂Se₃ by over half.", "The remaining notes are on the crystal's structure and ground state.", "In a crystal of molecules, the gap in r²SCAN+rVV10 was typically 35 to 45% narrower than by G₀W₀ in our tests."], "values": {"sites": {"Ta": {"Vzz_1e21_V_per_m2": -26.0, "asymmetry": 0.54, "isotope": "181Ta", "quadrupole_coupling_size_MHz": 1991, "highest_NQR_line_MHz": 414}, "Br": {"Vzz_1e21_V_per_m2": -29.1, "asymmetry": 0.24, "isotope": "79Br", "quadrupole_coupling_size_MHz": 217, "highest_NQR_line_MHz": 110}, "Cl1": {"Vzz_1e21_V_per_m2": 7.51, "asymmetry": 0.71, "Vzz_axis": "towards a neighbouring Ta", "isotope": "35Cl", "quadrupole_coupling_size_MHz": 14.8, "highest_NQR_line_MHz": 8.02}, "Cl2": {"Vzz_1e21_V_per_m2": 7.28, "asymmetry": 0.03, "Vzz_axis": "towards a neighbouring Ta", "isotope": "35Cl", "quadrupole_coupling_size_MHz": 14.4, "highest_NQR_line_MHz": 7.19}, "Cl3": {"Vzz_1e21_V_per_m2": 7.42, "asymmetry": 0.03, "Vzz_axis": "towards a neighbouring Ta", "isotope": "35Cl", "quadrupole_coupling_size_MHz": 14.7, "highest_NQR_line_MHz": 7.33}, "Cl4": {"Vzz_1e21_V_per_m2": 7.59, "asymmetry": 0.68, "Vzz_axis": "towards a neighbouring Ta", "isotope": "35Cl", "quadrupole_coupling_size_MHz": 15.0, "highest_NQR_line_MHz": 8.06}}}, "structure": {"cell": {"a": 6.179, "b": 6.762, "c": 9.275, "alpha": 108.75, "beta": 90.9, "gamma": 115.63}, "sites": [["Ta", "2i", 0.1104, 0.2262, 0.2285], ["Br", "2i", 0.2611, 0.1923, 0.9534], ["Cl", "2i", 0.0727, 0.8114, 0.5655], ["Cl", "2i", 0.1116, 0.6118, 0.8459], ["Cl", "2i", 0.3056, 0.0097, 0.2507], ["Cl", "2i", 0.4482, 0.5778, 0.3387]], "relaxed_in": "r²SCAN+rVV10", "starting_structure": "a calculated one from the Open Quantum Materials Database"}, "ground_state": {"method": "r²SCAN+rVV10", "program": "dft", "energy_above_hull_meV_per_atom": 2, "magnetic_order": "none"}, "notes_on_the_results": {"notes": ["By Löwdin's projections, Cl1's p orbital along the axis of Vzz holds 1.66 electrons, and the two across it 1.79 each on average; Cl3's p orbital along the axis of Vzz holds 1.69 electrons, and the two across it 1.82 each on average; Cl4's p orbital along the axis of Vzz holds 1.66 electrons, and the two across it 1.79 each on average. These counts move charge from anions to cations, so they compare only between sites with like neighbours, and to about 0.03 electron. In our tests an imbalance of under 0.2 electron followed the gradient poorly."]}, "run_times": {"this_property": ["r²SCAN+rVV10 single point with electric field gradients (12 atoms, 140 k-points): 13 s on 16 vCPUs (Intel Xeon).", "r²SCAN+rVV10 single point (12 atoms, 140 k-points): 17 s on 16 vCPUs (Intel Xeon).", "Together these used 8.0 vCPU-minutes."]}}